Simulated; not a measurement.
{"formula": "NaSrBO3", "space_group": "P2_1/c", "property": "elastic stiffness", "method": {"name": "r²SCAN, from the stresses under strains of about 1% with the atoms relaxed, at 0 K", "program": "dft", "known_error": "In our tests of r²SCAN on semiconductors and insulators without moments, the bulk modulus was typically 6% from the measured one (167 crystals), and the shear modulus 4%, mostly too high (57)."}, "notes": ["The constants are the independent ones, in Voigt's notation, with x along a and y in the plane of a and b.", "The first three moduli are a polycrystal's, as Hill's means of Reuss's and Voigt's bounds, and they give the sound speeds and the Debye temperature. The hydrostatic bulk modulus is a single crystal's, in the limit of zero pressure. The minimum conductivity is Cahill's estimate of what vibrations alone would carry in the same solid fully disordered, at high temperature, and isn't the crystal's.", "An elastically stable crystal can still have unstable vibrations.", "The remaining notes are on the crystal's structure and ground state.", "The gap in r²SCAN is typically 20 to 30% too narrow, by our tests."], "structure": {"cell": {"a": 5.32, "b": 9.24, "c": 6.033, "beta": 100.67}, "sites": [["Na", "4e", 0.2432, 0.2415, 0.4648], ["Sr", "4e", 0.2537, 0.5858, 0.2832], ["B", "4e", 0.2523, 0.5808, 0.7612], ["O", "4e", 0.0705, 0.645, 0.8647], ["O", "4e", 0.2275, 0.0607, 0.1882], ["O", "4e", 0.4599, 0.6581, 0.7175]], "relaxed_in": "r²SCAN", "starting_structure": "a calculated one from the Materials Project"}, "values": {"bulk_modulus_GPa": 80.4, "shear_modulus_GPa": 40.3, "young_modulus_GPa": 104, "poisson_ratio": 0.29, "elastically_stable": true, "elastic_constants_GPa": {"C11": 169, "C12": 60.3, "C13": 45.3, "C22": 146, "C23": 45.4, "C33": 120, "C44": 26.8, "C55": 38.0, "C66": 60.5, "C15": -22.1, "C25": 13.4, "C35": -7.8, "C46": -9.0}, "density_g_per_cm3": 3.86, "hydrostatic_bulk_modulus_GPa": 78.8, "bulk_modulus_bounds_GPa": [78.8, 81.9], "shear_modulus_bounds_GPa": [36.6, 44.0], "universal_anisotropy_index": 1.0, "bulk_over_shear_modulus": 1.99, "young_moduli_along_x_y_z_GPa": [120, 103, 99.7], "linear_compressibilities_along_x_y_z_per_TPa": [3.37, 3.45, 5.88], "longitudinal_sound_speed_km_per_s": 5.89, "transverse_sound_speed_km_per_s": 3.23, "mean_sound_speed_km_per_s": 3.6, "debye_temperature_K": 467, "minimum_lattice_thermal_conductivity_W_per_m_K": 1.3}, "measured": ["Measured: density 3.824 g/cm³ (X-ray density, powder X-ray diffraction)."], "ground_state": {"method": "r²SCAN", "program": "dft", "energy_above_hull_meV_per_atom": 0, "magnetic_order": "none"}, "run_times": {"this_property": ["r²SCAN relaxation in a fixed cell for the elastic constants, 5 runs (24 atoms, 60 k-points): from 21 s (5 steps) to 91 s (4 steps) on 4 vCPUs, summing to 3.7 min.", "r²SCAN relaxation in a fixed cell for the elastic constants, 4 runs (24 atoms, 60 k-points, 5 steps): 22 to 26 s each on 16 vCPUs (AMD EPYC), summing to 95 s.", "Together these used 40 vCPU-minutes."]}}